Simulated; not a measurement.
{"formula": "Ca3RhAu2", "space_group": "Pnma", "property": "electric field gradients and quadrupole couplings", "method": {"name": "r²SCAN", "program": "dft", "known_error": "These runs use's own PAW data, which differ from the ground state's."}, "notes": ["The gradients are for atoms at rest. Vzz is the tensor's principal value of largest size. A coupling is the size of eQVzz/h, for the isotope's tabulated quadrupole moment Q (Stone, IAEA, INDC(NDS)-0833, 2021). A site's number counts its element's sites in the structure's order.", "Spin–orbit coupling is left out, which can move the gradients at and beside Au. In our tests it moved some heavy elements' by next to nothing, and Bi's in Bi₂Se₃ by over half."], "caution": "Some of these results are doubtful; see the notes after them.", "structure": {"cell": {"a": 11.842, "b": 4.317, "c": 11.608}, "sites": [["Ca", "4c", 0.0439, 0.25, 0.1272], ["Ca", "4c", 0.2315, 0.25, 0.7905], ["Ca", "4c", 0.3842, 0.25, 0.0517], ["Rh", "4c", 0.128, 0.25, 0.3725], ["Au", "4c", 0.3115, 0.25, 0.5031], ["Au", "4c", 0.4961, 0.25, 0.8076]], "relaxed_in": "r²SCAN", "starting_structure": "a calculated one from the Alexandria database"}, "values": {"sites": {"Ca1": {"Vzz_1e21_V_per_m2": 1.43, "asymmetry": 0.83, "isotope": "43Ca", "quadrupole_coupling_size_MHz": 1.41, "highest_NQR_line_MHz": 0.28}, "Ca2": {"Vzz_1e21_V_per_m2": -2.49, "asymmetry": 0.83, "isotope": "43Ca", "quadrupole_coupling_size_MHz": 2.46, "highest_NQR_line_MHz": 0.488}, "Ca3": {"Vzz_1e21_V_per_m2": 2.86, "asymmetry": 0.46, "isotope": "43Ca", "quadrupole_coupling_size_MHz": 2.82, "highest_NQR_line_MHz": 0.592}, "Rh": {"Vzz_1e21_V_per_m2": 5.38, "asymmetry": 0.35}, "Au1": {"Vzz_1e21_V_per_m2": -24.1, "asymmetry": 0.1, "Vzz_axis": "towards a neighbouring Rh", "isotope": "197Au", "quadrupole_coupling_size_MHz": 319, "highest_NQR_line_MHz": 160}, "Au2": {"Vzz_1e21_V_per_m2": 21.2, "asymmetry": 0.61, "Vzz_axis": "at 90° to its shortest bond (to Rh)", "isotope": "197Au", "quadrupole_coupling_size_MHz": 280, "highest_NQR_line_MHz": 149}}}, "ground_state": {"method": "r²SCAN", "program": "dft", "energy_above_hull_meV_per_atom": 38, "magnetic_order": "none"}, "notes_on_the_results": {"notes": ["By Löwdin's projections in the DFT code, Au1's d orbitals hold 9.71 electrons, and dxy + dx²−y² − (dxz + dyz)/2 − dz² is +0.04, with z along the axis of Vzz; Au2's d orbitals hold 9.68 electrons, and dxy + dx²−y² − (dxz + dyz)/2 − dz² is −0.03, with z along the axis of Vzz. These counts move charge from anions to cations, so they compare only between sites with like neighbours, and to about 0.03 electron. A positive imbalance makes Vzz more positive, but uneven p orbitals, which aren't counted, often outweigh it.", "The gradient at Au1 and Au2 is less sure than the known error says. Those of linear gold(I) were 11 to 38% too small, and those of square-planar gold(III) up to 1.9 mm/s off, most of all where the measured one is near zero.", "At Ca1, Ca2, Ca3 and Rh, a coarser mesh of k-points may change the gradient by up to a quarter, or by 0.04 × 10²¹ V/m² where it is small.", "Where the asymmetry is near 1, Vzz's sign and axis say little."]}, "run_times": {"this_property": ["r²SCAN single point with electric field gradients (24 atoms, 320 k-points): 42 s on 16 vCPUs (Intel Xeon).", "r²SCAN single point with electric field gradients on a coarser k-mesh as a check (24 atoms, 144 k-points): 2.9 min on 4 vCPUs (Intel Xeon).", "r²SCAN single point (24 atoms, 144 k-points): 69 s on 16 vCPUs (Intel Xeon).", "Together these used 41 vCPU-minutes."]}}